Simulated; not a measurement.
{"formula": "La3S4", "space_group": "I-43d", "property": "relaxed structure and ground state", "method": {"name": "vdW-DF3-opt2", "program": "VASP 6.6.1", "in_general": "The crystal is relaxed with density functional theory in VASP, a plane-wave PAW code, using vdW-DF3-opt2, a nonlocal van der Waals functional, with spin. DFT starts from a learned potential's guess (PET-MAD or PET-OMat) where that lies near the starting structure, and from the starting structure too where the guess goes far. A few collinear magnetic orders are tried wherever a moment survives, and the relaxation keeps the starting symmetry unless such an order lowers it. All this is at 0 K, for perfectly ordered crystals, without zero-point energy, spin–orbit coupling or a Hubbard U. VASP gives the energies, forces and stresses, and our own optimiser moves the atoms and the cell, with the stress corrected for the finite cutoff."}, "structure": {"cell": {"a": 8.673}, "sites": [["La", "12a", 0.375, 0, 0.25], ["S", "16c", 0.0759, 0.0759, 0.0759]], "relaxed_in": "vdW-DF3-opt2", "starting_structure": "a measured one from the Crystallography Open Database", "before_relaxation": {"space_group": "I-43d", "cell": {"a": 8.73}, "sites": [["La", "12a", 0.375, 0, 0.25], ["S", "16c", 0.075, 0.075, 0.075]]}}, "values": {"volume_Å3_per_atom": 23.3, "density_g_per_cm3": 5.55, "formation_energy_eV_per_atom": -2.317, "band_gap_eV": 0.0, "magnetic_order": "none"}, "measured": ["Measured at an unlisted temperature: a = 8.730 Å (Bulletin de la Societe Chimique de France, page 30, 1969; COD 1539565). The relaxed volume is 1.9% smaller. In the measured cell, the relaxed fractional coordinates put every atom within 0.02 Å of its measured place."], "notes_on_the_results": {"notes": ["Relaxed La₃S₄: space group I-43d, 14 atoms in the primitive cell, 23.30 Å³ per atom, 5.55 g/cm³", "Neighbours: La has 8 S (4 at 2.93 and 4 at 3.07 Å). S has 6 La (3 at 2.93 and 3 at 3.07 Å).", "Formation energy: −2.317 eV per atom, from double hcp La (space group P6_3/mmc) and orthorhombic S₈ (space group Fddd).", "Magnetism: no moments. No lower state came from starting with parallel spins.", "Band gap (vdW-DF3-opt2): none, so it is a metal. The density of states at the Fermi level, averaged over about 0.1 eV, is 0.96 per eV per atom."]}, "run_times": {"this_calculation": ["VASP, vdW-DF3-opt2 single point, 4 runs (14 atoms): from 60 s (5×5×5 k-mesh, light settings) to 5.0 min (5×5×5 k-mesh, spin-polarised, light settings) on 16 vCPUs, summing to 11 min.", "The learned potential PET-OMat, finite-difference Hessian to precondition DFT's relaxation (14 atoms): 7 s on 4 vCPUs (AMD EPYC).", "VASP, vdW-DF3-opt2 relaxation (14 atoms, 4×4×4 k-mesh, 4 steps): 4.3 min on 16 vCPUs (AMD EPYC).", "VASP, vdW-DF3-opt2 single point with band energies (14 atoms, 6×6×6 k-mesh, bands at 32 k-points): 6.0 min on 16 vCPUs (AMD EPYC).", "Together these used 5.6 vCPU-hours."]}}